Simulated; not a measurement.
{"formula": "SrAu6In2Al2", "space_group": "C2/m", "property": "Bader charges", "method": {"name": "r²SCAN, with Bader's analysis of the density", "program": "our DFT code", "known_error": "In our tests on over 100 crystals, our DFT code's and VASP's mean charges of an element differed by 0.01 e in the median, and by about 0.3 e at most, in perchlorates, where our DFT code's match a calculation with all the electrons."}, "notes": ["Sites are numbered by element in the order of the structure's list, and are given only where an element's atoms differ by 0.05 e or more.", "A Bader charge is not an oxidation state: in a salt it's usually smaller, and in an alloy it also counts how the atoms share the space.", "Our own script averages the atoms' charges, and gives any maximum of the density on a bond between two like atoms of a non-metal or metalloid to those atoms.", "Electrons between the atoms, as in an electride, count as an atom's unless the density has a maximum there.", "The values leave out spin–orbit coupling."], "caution": "The crystal's structure or ground state is in some doubt; see the notes after the results.", "structure": {"cell": {"a": 13.383, "b": 4.263, "c": 10.048, "beta": 128.4}, "sites": [["Sr", "2a", 0, 0, 0], ["Au", "4i", 0.3173, 0, 0.3562], ["Au", "4i", 0.336, 0, 0.6747], ["Au", "4i", 0.3945, 0, 0.1511], ["In", "4i", 0.057, 0, 0.3939], ["Al", "4i", 0.2288, 0, 0.8332]], "relaxed_in": "r²SCAN", "starting_structure": "a calculated one from the Alexandria database"}, "values": {"mean_charges_e": {"Sr": 1.46, "Au": -1.01, "In": 0.57, "Al": 1.74}, "charges_of_unlike_sites_e": {"Au1": -0.93, "Au2": -0.76, "Au3": -1.35}, "mean_basin_volumes_Å3": {"Sr": 18.5, "Au": 25.3, "In": 18.8, "Al": 8.5}}, "ground_state": {"method": "r²SCAN", "program": "our DFT code", "energy_above_hull_meV_per_atom": 51, "magnetic_order": "none"}, "notes_on_the_results": {"notes": ["The remaining notes are on the crystal's structure and ground state.", "The crystal's relaxation moved far from the starting structure.", "The crystal's relaxation began in space group P-1 with 11 atoms in the primitive cell, and ended within 0.03 Å of the higher symmetry of space group C2/m."]}, "run_times": {"this_property": ["Our DFT code, r²SCAN single point with Bader charges (11 atoms, 432 k-points): 38 s on 16 vCPUs (Intel Xeon)."]}}